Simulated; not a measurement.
{"formula": "Ba2PdZrO6", "space_group": "Fm-3m", "property": "elastic stiffness", "method": {"name": "r²SCAN, from the stresses under strains of about 1% with the atoms relaxed, at 0 K", "program": "dft", "known_error": "In our tests of r²SCAN on semiconductors and insulators without moments, the bulk modulus was typically 6% from the measured one (167 crystals), and the shear modulus 4%, mostly too high (57)."}, "notes": ["The constants are the independent ones, in Voigt's notation.", "The first three moduli are a polycrystal's, as Hill's means of Reuss's and Voigt's bounds, and they give the sound speeds and the Debye temperature. The hydrostatic bulk modulus is a single crystal's, in the limit of zero pressure. The minimum conductivity is Cahill's estimate of what vibrations alone would carry in the same solid fully disordered, at high temperature, and isn't the crystal's.", "An elastically stable crystal can still have unstable vibrations.", "The remaining notes are on the crystal's structure and ground state.", "In our tests on compounds of Rh, Ir, Pd, Pt or Au with oxygen or a halogen, the gap in r²SCAN was typically 30 to 50% narrower than HSE06's, which may itself be too wide."], "structure": {"cell": {"a": 8.191}, "sites": [["Ba", "8c", 0.25, 0.25, 0.25], ["Pd", "4a", 0, 0, 0], ["Zr", "4b", 0.5, 0.5, 0.5], ["O", "24e", 0.2458, 0, 0]], "relaxed_in": "r²SCAN", "starting_structure": "a calculated one from the Alexandria database"}, "values": {"bulk_modulus_GPa": 165, "shear_modulus_GPa": 98.9, "young_modulus_GPa": 247, "poisson_ratio": 0.25, "elastically_stable": true, "elastic_constants_GPa": {"C11": 321, "C12": 86.9, "C44": 88.3}, "density_g_per_cm3": 6.87, "hydrostatic_bulk_modulus_GPa": 165, "bulk_modulus_bounds_GPa": [165, 165], "shear_modulus_bounds_GPa": [97.9, 99.8], "universal_anisotropy_index": 0.09, "bulk_over_shear_modulus": 1.67, "young_moduli_along_x_y_z_GPa": [284, 284, 284], "linear_compressibilities_along_x_y_z_per_TPa": [2.02, 2.02, 2.02], "longitudinal_sound_speed_km_per_s": 6.57, "transverse_sound_speed_km_per_s": 3.79, "mean_sound_speed_km_per_s": 4.21, "debye_temperature_K": 524, "minimum_lattice_thermal_conductivity_W_per_m_K": 1.4}, "ground_state": {"method": "r²SCAN", "program": "dft", "energy_above_hull_meV_per_atom": 9, "magnetic_order": "none"}, "run_times": {"this_property": ["r²SCAN relaxation in a fixed cell for the elastic constants, 2 runs (10 atoms, 5×5×5 k-mesh): 13 s (3 steps) and 15 s (4 steps) on 4 vCPUs (AMD EPYC)."]}}